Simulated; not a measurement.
{"formula": "AgInTe2", "space_group": "I-42d", "property": "effective masses", "method": {"name": "r²SCAN+rVV10 without spin–orbit coupling or phonons, as the bare bands' conductivity masses, averaged over each edge's carriers at 300 K", "program": "The DFT code and BoltzTraP2 26.3.1", "known_error": "In our tests against HSE06 with spin–orbit coupling, r²SCAN's mean masses were 8% off for the electrons of 12 semiconductors and 13% off for the holes of nine, which were mostly too light."}, "notes": ["A carrier's mass is the harmonic mean over directions.", "The distance to the next band is the least at one k-point, among the states within 0.1 eV of the edge.", "Spin–orbit coupling on its heavy atoms can change the masses markedly.", "The remaining notes are on the crystal's structure and ground state.", "r²SCAN+rVV10 puts Cu's and Ag's filled d levels too high, so such a compound's gap is typically 0.6 to 1.1 eV too narrow, and can close.", "With spin–orbit coupling a gap in r²SCAN+rVV10 is usually too narrow, so it needn't be nearer the real one than the gap without."], "structure": {"cell": {"a": 6.481, "c": 12.74}, "sites": [["Ag", "4a", 0, 0, 0], ["In", "4b", 0, 0, 0.5], ["Te", "8d", 0.2459, 0.25, 0.125]], "relaxed_in": "r²SCAN+rVV10", "starting_structure": "a measured one from the Crystallography Open Database"}, "values": {"electron_mass_mₑ": 0.076, "electron_masses_by_direction_mₑ": {"in the ab plane": 0.078, "along c": 0.073}, "electron_density_of_states_mass_mₑ": 0.069, "effective_density_of_conduction_states_at_300_K_per_cm3": 4.5e+17, "conduction_bottom_at": "Γ", "distance_to_the_next_conduction_band_eV": 1.48, "hole_mass_mₑ": 0.46, "hole_masses_by_direction_mₑ": {"in the ab plane": 0.52, "along c": 0.38}, "hole_density_of_states_mass_mₑ": 0.56, "effective_density_of_valence_states_at_300_K_per_cm3": 1.1e+19, "valence_top_at": "Γ", "distance_to_the_next_valence_band_eV": 0.03}, "ground_state": {"method": "r²SCAN+rVV10", "program": "dft", "energy_above_hull_meV_per_atom": 0, "magnetic_order": "none"}, "run_times": {"this_property": ["r²SCAN+rVV10 single point with band energies (8 atoms, 5×5×5 k-mesh, bands at 27 k-points): 44 s on 4 vCPUs (Intel Xeon).", "r²SCAN+rVV10 single point with band energies, 5 runs (8 atoms, 5×5×5 k-mesh): from 25 s (bands at 96 k-points) to 85 s (bands at 320 k-points) on 16 vCPUs, summing to 3.8 min.", "BoltzTraP2, band interpolation and Boltzmann transport (8 atoms, 4 bands, 563 irreducible k-points): 13 s on 4 vCPUs (AMD EPYC).", "Together these used 64 vCPU-minutes."]}}